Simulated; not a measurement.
{"formula": "Ti2Mn3Al", "space_group": "P6_3/mmc", "property": "optical response and colour of a metal", "method": {"name": "r²SCAN", "program": "dft", "known_error": "In our tests on 21 metals, its reflectance near 633 nm missed the measured one by 4 percentage points in the median, but by 19 to 28 in copper, TiN and AuAl₂, and in an earlier test by 38 in VN."}, "notes": ["The spectrum is that of independent particles, without local fields or spin–orbit coupling. The free electrons' damping isn't calculated, but taken as 0.1 eV. The transitions between bands are smeared by 0.1 eV, and their lifetimes, which would smooth peaks and dips, are left out.", "A reflectance is a flat surface's at normal incidence, and the colour is that of its mirror reflection in daylight. They and ε are means over polarisations. The film is free-standing and has that mean ε, and the sunlight is AM1.5G. The sphere is far smaller than the wavelength, and a value for a range is a mean over photon energy.", "These are the figures of the magnetic order that is given, and can change much with that order. The plasma energy and colour can be far off if the moments are false. Its magnetic order, with its orbitals, has less symmetry than the structure, and so adds to any difference between polarisations. Domains, or warmth, would average that part out.", "The lowest plasmon is taken as the first energy at which ε₁ rises through zero with an ε₂ under 2, or under 5 if that zero is sharp. The strongest peak of energy loss can lie far higher. Over 8 eV ε₁ often grazes zero, so the plasmon can be many eV wide, and another zero could have counted. Its energy hasn't been tested against measurement.", "The remaining notes are on the crystal's structure and ground state.", "A non-collinear magnetic order, of which none was calculated, may be lower.", "r²SCAN can give a metal moments that are too large, or that the real one lacks, and can choose the wrong order."], "caution": "The crystal's structure or ground state is in some doubt; see the notes after the results.", "structure": {"cell": {"a": 4.994, "c": 8.134}, "sites": [["Ti", "4f", "1/3", "2/3", 0.0681], ["Mn", "6h", 0.8273, 0.6546, 0.25], ["Al", "2a", 0, 0, 0]], "relaxed_in": "r²SCAN", "starting_structure": "a guess, made by putting other elements into a known structure and scaling its cell"}, "values": {"unscreened_plasma_energy_of_free_electrons_eV": 1.83, "polarisation_of_plasmon_and_onset": "across c", "lowest_plasmon_eV": 17.61, "interband_onset_eV": null, "reflectance_percent": {"450 nm": 53, "550 nm": 56, "633 nm": 59, "650 nm": 59}, "permittivity_at_633_nm": {"ε1": -1.1, "ε2": 26}, "interband_ε2": {"0.5 eV": 58, "0.75 eV": 49, "1 eV": 40, "1.25 eV": 36, "1.5 eV": 33, "2 eV": 25, "3 eV": 17, "5 eV": 7.3}, "plasmonic_quality_−ε1/ε2_at_633_nm": 0.04, "colour_CIELAB": {"L*": 80, "a*": 0, "b*": 4, "C*": 4}, "sunlight_absorbed_by_an_opaque_piece_percent": 42, "daylight_through_a_10_nm_film_percent": 20, "width_of_hyperbolic_range_eV": null, "absorption_of_a_small_sphere_in_water_um2_per_um3": {"400 to 700 nm": 13, "700 to 1350 nm": 3.9}, "mean_interband_ε2_from_800_to_2500_nm": 42}, "ground_state": {"method": "r²SCAN", "program": "dft", "energy_above_hull_meV_per_atom": 50, "magnetic_order": "antiferromagnetic"}, "notes_on_the_results": {"notes": ["The free electrons' plasma energy is 1.83 eV (1.9 across c and 1.8 along c). The plasmon is given for light polarised across c, where the crystal conducts best. That polarisation's ε₁ first rises through zero at 0.15 eV, but with an ε₂ of 168 that is too damped to count as a plasmon. The lowest zero that is sharp, or has little loss, is the plasmon at 17.61 eV.", "For light polarised across c, the ε₂ of the transitions between bands is already over 1 at 0.3 eV, the lowest energy that is looked at, so no onset is given. A clear window, in which it stays under 1 just above the plasmon, is looked for only where the plasmon lies under 5 eV.", "At 633 nm, by axis, ε is −0.26 + 27i across c and −2.7 + 25i along c. Depending on the polarisation, the reflectance runs from 55 to 63%, a contrast of 8 points.", "The absorption of a small sphere of it in water has no strong, clear peak between 0.5 and 5 eV, but rises to 72 μm² per μm³ by 5 eV. The sphere's plasmon needs ε₁ near −3.5 and a small ε₂.", "From 1.63 eV to 2.43 eV, ε₁ is negative for one polarisation and positive for another, and that is the widest of several such stretches. But to count as hyperbolic it has to be larger in size than ε₂ in both, and no such range is 0.05 eV wide. Within that stretch it comes nearest at 1.95 eV, where ε is −0.15 + 27i across c and −2.7 + 25i along c.", "The order of its spins splits polarisations that the structure makes alike, so its contrast between polarisations and any hyperbolic range may owe something to that order, and aren't given as values.", "The remaining notes are on the crystal's structure and ground state.", "In its magnetic order, a distortion strains the crystal by up to 3.0% and shifts atoms by up to 0.04 Å, which is averaged out in the structure that is given."]}, "run_times": {"this_property": ["r²SCAN single point with independent-particle optics (12 atoms, 500 k-points, 177 bands, k·p interpolation between the k-points, spin-polarised): 2.6 min on 16 vCPUs (AMD EPYC)."]}}